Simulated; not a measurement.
{"formula": "BaNd2ZnO5", "space_group": "I4/mcm", "property": "infrared spectrum", "method": {"name": "r²SCAN, from the harmonic vibrations at Γ and the Born charges", "program": "our DFT code", "known_error": "In our tests of r²SCAN on 200 measured infrared and Raman lines of 41 crystals, half of the frequencies were within 1.6% and nine in ten within 7%, soft ones worst, but no intensity was compared with a measurement; none of those tests used our PAW files with 4f in the core."}, "notes": ["By symmetry, the optical modes are 3A1g + 2B1g + 4B2g + 6Eg, seen in Raman spectra alone; 5A2u + 8Eu, seen in infrared spectra alone; and 2A1u + 3A2g + 3B1u + B2u, seen in neither.", "Only a few kinds of bond are examined in naming a mode's motion, so it may also stretch others.", "The lines are at their harmonic, transverse frequencies. Stability away from Γ wasn't calculated. Intensities are areas, averaged over directions and for a mole of the formula as it's written. A relative one has the largest as 100, and is null where symmetry forbids the line. Brackets give the direction of the field that is absorbed. Only the main shares of the kinetic energy are given.", "The remaining notes are on the crystal's structure and ground state.", "Nd is calculated as trivalent, with its 4f electrons held in the core, so their moment and levels are left out. Its PAW file is pslibrary's, regenerated with an added f projector that was set by agreement with VASP.", "The gap in r²SCAN is usually too narrow, but the 4f levels that are left out, above all Pr's and Tb's, can really lie inside a wide gap, and make the real one narrower still."], "structure": {"cell": {"a": 6.771, "c": 11.561}, "sites": [["Ba", "4a", 0, 0, 0.25], ["Nd", "8h", 0.1726, 0.6726, 0], ["Zn", "4b", 0, 0.5, 0.25], ["O", "4c", 0, 0, 0], ["O", "16l", 0.1442, 0.6442, 0.3687]], "relaxed_in": "r²SCAN", "starting_structure": "a measured one from the Crystallography Open Database"}, "values": {"infrared_active_lines": 13, "strongest_line_cm-1": 181, "its_intensity_km_per_mol": 1637, "total_intensity_km_per_mol": 6991, "highest_polar_longitudinal_frequency_cm-1": 657, "lines": [{"frequency_cm-1": 76, "symmetry": "Eg", "relative_intensity": null, "raman_active": true, "kinetic_energy": "Ba 77%, Nd 21%"}, {"frequency_cm-1": 82, "symmetry": "A2g", "relative_intensity": null, "raman_active": false, "kinetic_energy": "Ba 89%"}, {"frequency_cm-1": 86, "symmetry": "B1g", "relative_intensity": null, "raman_active": true, "kinetic_energy": "Nd 100%"}, {"frequency_cm-1": 100, "symmetry": "Eu (⊥ c)", "relative_intensity": 2, "raman_active": false, "kinetic_energy": "Ba 69%, Nd 28%"}, {"frequency_cm-1": 100, "symmetry": "Eg", "relative_intensity": null, "raman_active": true, "kinetic_energy": "Nd 52%, Zn 35%"}, {"frequency_cm-1": 108, "symmetry": "A2u (∥ c)", "relative_intensity": 15, "raman_active": false, "kinetic_energy": "Ba 71%"}, {"frequency_cm-1": 120, "symmetry": "B1u", "relative_intensity": null, "raman_active": false, "kinetic_energy": "Nd 100%"}, {"frequency_cm-1": 147, "symmetry": "Eu (⊥ c)", "relative_intensity": 16, "raman_active": false, "kinetic_energy": "Nd 56%, Zn 36%"}, {"frequency_cm-1": 152, "symmetry": "A2g", "relative_intensity": null, "raman_active": false, "kinetic_energy": "Nd 55%, O 40%"}, {"frequency_cm-1": 156, "symmetry": "A1g", "relative_intensity": null, "raman_active": true, "kinetic_energy": "Nd 99%"}, {"frequency_cm-1": 165, "symmetry": "Eg", "relative_intensity": null, "raman_active": true, "kinetic_energy": "O 45%, Zn 34%, Nd 16%"}, {"frequency_cm-1": 169, "symmetry": "A1u", "relative_intensity": null, "raman_active": false, "kinetic_energy": "O 100%"}, {"frequency_cm-1": 178, "symmetry": "B2u", "relative_intensity": null, "raman_active": false, "kinetic_energy": "O 100%", "motion": "turns ZnO₄ groups"}, {"frequency_cm-1": 181, "symmetry": "Eu (⊥ c)", "relative_intensity": 100, "raman_active": false, "kinetic_energy": "Nd 46%, O 44%", "motion": "stretches Nd–O"}, {"frequency_cm-1": 183, "symmetry": "B2g", "relative_intensity": null, "raman_active": true, "kinetic_energy": "Nd 48%, Zn 45%"}, {"frequency_cm-1": 204, "symmetry": "Eu (⊥ c)", "relative_intensity": 56, "raman_active": false, "kinetic_energy": "O 49%, Zn 36%"}, {"frequency_cm-1": 208, "symmetry": "A2u (∥ c)", "relative_intensity": 35, "raman_active": false, "kinetic_energy": "O 68%, Nd 23%", "motion": "stretches Nd–O"}, {"frequency_cm-1": 215, "symmetry": "Eg", "relative_intensity": null, "raman_active": true, "kinetic_energy": "O 76%", "motion": "turns ZnO₄ groups"}, {"frequency_cm-1": 223, "symmetry": "Eu (⊥ c)", "relative_intensity": 41, "raman_active": false, "kinetic_energy": "O 91%", "motion": "turns ZnO₄ groups"}, {"frequency_cm-1": 244, "symmetry": "B1g", "relative_intensity": null, "raman_active": true, "kinetic_energy": "O 100%", "motion": "bends ZnO₄ groups"}, {"frequency_cm-1": 257, "symmetry": "B2g", "relative_intensity": null, "raman_active": true, "kinetic_energy": "Nd 46%, Zn 35%, O 20%"}, {"frequency_cm-1": 263, "symmetry": "A2g", "relative_intensity": null, "raman_active": false, "kinetic_energy": "O 60%, Nd 34%", "motion": "turns ZnO₄ groups"}, {"frequency_cm-1": 264, "symmetry": "A2u (∥ c)", "relative_intensity": 49, "raman_active": false, "kinetic_energy": "O 68%, Zn 31%"}, {"frequency_cm-1": 267, "symmetry": "B1u", "relative_intensity": null, "raman_active": false, "kinetic_energy": "O 100%", "motion": "bends ZnO₄ groups"}, {"frequency_cm-1": 282, "symmetry": "Eg", "relative_intensity": null, "raman_active": true, "kinetic_energy": "O 80%", "motion": "bends ZnO₄ groups"}, {"frequency_cm-1": 293, "symmetry": "A2u (∥ c)", "relative_intensity": 0, "raman_active": false, "kinetic_energy": "O 46%, Zn 32%, Nd 20%"}, {"frequency_cm-1": 325, "symmetry": "Eu (⊥ c)", "relative_intensity": 26, "raman_active": false, "kinetic_energy": "O 97%", "motion": "stretches Nd–O"}, {"frequency_cm-1": 362, "symmetry": "B2g", "relative_intensity": null, "raman_active": true, "kinetic_energy": "O 80%, Zn 15%", "motion": "bends ZnO₄ groups"}, {"frequency_cm-1": 370, "symmetry": "A1g", "relative_intensity": null, "raman_active": true, "kinetic_energy": "O 100%", "motion": "bends ZnO₄ groups"}, {"frequency_cm-1": 395, "symmetry": "A1u", "relative_intensity": null, "raman_active": false, "kinetic_energy": "O 100%"}, {"frequency_cm-1": 405, "symmetry": "Eu (⊥ c)", "relative_intensity": 2, "raman_active": false, "kinetic_energy": "O 99%", "motion": "stretches Nd–O"}, {"frequency_cm-1": 500, "symmetry": "Eg", "relative_intensity": null, "raman_active": true, "kinetic_energy": "O 95%", "motion": "stretches Zn–O antisymmetrically"}, {"frequency_cm-1": 576, "symmetry": "A2u (∥ c)", "relative_intensity": 44, "raman_active": false, "kinetic_energy": "O 92%", "motion": "stretches Zn–O antisymmetrically"}, {"frequency_cm-1": 577, "symmetry": "Eu (⊥ c)", "relative_intensity": 40, "raman_active": false, "kinetic_energy": "O 97%", "motion": "stretches Zn–O antisymmetrically"}, {"frequency_cm-1": 615, "symmetry": "B2g", "relative_intensity": null, "raman_active": true, "kinetic_energy": "O 94%", "motion": "stretches Zn–O antisymmetrically"}, {"frequency_cm-1": 628, "symmetry": "B1u", "relative_intensity": null, "raman_active": false, "kinetic_energy": "O 100%", "motion": "stretches Zn–O symmetrically"}, {"frequency_cm-1": 649, "symmetry": "A1g", "relative_intensity": null, "raman_active": true, "kinetic_energy": "O 100%", "motion": "stretches Zn–O symmetrically"}]}, "ground_state": {"method": "r²SCAN", "program": "our DFT code", "energy_above_hull_meV_per_atom": 0, "magnetic_order_without_4f_moments": "none"}, "notes_on_the_results": {"notes": ["The Born charges, as means over directions and each element's atoms, are 2.71 for Ba, 3.98 for Nd, 2.00 for Zn and −2.53 for O. A line's dipole needn't follow from the mean Born charges, since their principal values run from 1.69 to 2.61 for Zn and from −3.03 to −2.02 for O."]}, "run_times": {"this_property": ["Our DFT code, r²SCAN DFPT Γ-point phonons, permittivity and Born charges with their ground state (18 atoms, 32 k-points, 64-point k-mesh for the field's response in a reduced basis): 5.0 min on 16 vCPUs (Intel Xeon)."]}}